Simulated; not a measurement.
{"formula": "YPd5Ga2", "space_group": "I4/mmm", "property": "surface energy and work function", "of": {"face": "(1 1 4)", "termination": "2 Pd, with YPdGa2 at 0.17 Å beneath it as cut"}, "method": {"name": "r²SCAN on a slab", "program": "dft", "known_error": "In our r²SCAN tests, work functions were 0.2 eV too low on average and up to 0.7 (37 faces of 16 crystals), and five elements' mean surface energies within 21% of measurement; compounds' are untested."}, "notes": ["The surface stress is rough: in our test on one face of a metal, it went from 0.8 to 1.9 N/m with the mesh and the thickness.", "The cut breaks 14.5 Pd–Ga (2.57 to 2.64 Å), 14.5 Pd–Pd (2.92 to 2.97 Å), 10.9 Y–Pd (2.92 to 2.97 Å) and 3.6 Ga–Ga (2.92 Å) bonds per nm², for the two new faces together.", "The slab is bare and stoichiometric. A learned potential (PET-OMat) chose its cut and starting positions, from which r²SCAN relaxed it. A reconstruction may have been missed, and no other thickness was tried."], "values": {"surface_energy_J_per_m2": 1.38, "work_function_eV": 4.42, "tensile_surface_stress_averaged_over_directions_N_per_m": 2.3, "outer_atoms_move_out_from_slab_middle_A": {"Pd": -0.12}}, "structure": {"cell": {"a": 4.124, "c": 14.904}, "sites": [["Y", "2a", 0, 0, 0], ["Pd", "2b", 0, 0, 0.5], ["Pd", "8g", 0, 0.5, 0.1433], ["Ga", "4e", 0, 0, 0.2542]], "relaxed_in": "r²SCAN", "starting_structure": "a calculated one, made by putting other elements into a structure from the Materials Project or the Crystallography Open Database and relaxing it with the learned potential PET-OMat", "slab": {"atoms": 40, "thickness_A": 11.5, "surface_cell": {"a": 5.83, "b": 9.9, "gamma": 72.9}}}, "ground_state": {"method": "r²SCAN", "program": "dft", "energy_above_hull_meV_per_atom": 10, "magnetic_order": "none"}, "run_times": {"this_property": ["The learned potential PET-OMat, first guess at the structure, which DFT may not use (8 atoms): 8 s on 4 vCPUs (AMD EPYC).", "The learned potential PET-OMat, screening and relaxations of candidate slabs, 3 runs (at most 112 atoms): from 31 s (1 face) to 3.1 min (14 faces) on 16 vCPUs (AMD EPYC), summing to 4.2 min.", "r²SCAN relaxation in a fixed cell, 4 runs (cell with vacuum): from 19 s (16 atoms, 81 k-points, 4 steps) to 4.3 min (48 atoms, 25 k-points, 4 steps) on 16 vCPUs, summing to 8.2 min.", "r²SCAN single point, 6 runs: from 10 s (16 atoms, 196 k-points, cell with vacuum) to 3.0 min (48 atoms, 49 k-points, cell with vacuum) on 16 vCPUs, summing to 12 min.", "r²SCAN single point, 2 runs (8 atoms): 2.1 min (1,764 k-points) and 2.5 min (1,666 k-points) on 4 vCPUs (Intel Xeon).", "Together these used 6.8 vCPU-hours.", "These runs were for 4 cuts of its faces together."]}}